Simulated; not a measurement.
{"formula": "CsFeO2", "space_group": "Fd-3m", "property": "magnetocrystalline anisotropy and orbital moments", "method": {"name": "r²SCAN with spin–orbit coupling, by second variation with a local stand-in for r²SCAN's exchange–correlation kernel in the spins' response", "program": "dft", "known_error": "We haven't tested its orbital moments against measurements."}, "notes": ["Spin–orbit coupling is added to the collinear state by second variation. In r²SCAN the spin moments within atomic spheres are Fe ±3.47 μB. This calculation leaves out the U, so its moments and gap differ from the ground state's. Without spin–orbit coupling, and on a rough k-mesh, the gap is about 3.0 eV.", "The crystal and its order are cubic, so to second order in the coupling no direction is favoured. The fourth-order constant that is left isn't calculated.", "Orbital moments are means over a site's atoms, within atomic spheres, in second variation, and positive where parallel to the atom's spin.", "The finest k-mesh has 64 points, with 94 empty bands and a smearing of 0.05 eV.", "The remaining notes are on the crystal's structure and ground state.", "A real form can lie above another if it is made at high pressure or temperature. DFT can also misrank two forms, as r²SCAN puts rutile above anatase, and hcp Co above bcc.", "In our tests on oxides, the gap in r²SCAN with a U missed measured ones by 0.5 eV on average, and was about as often too wide as too narrow.", "r²SCAN+U can choose the wrong magnetic order, or give one to a crystal that really has none."], "structure": {"origin_choice": 2, "cell": {"a": 8.538}, "sites": [["Cs", "8a", 0.125, 0.125, 0.125], ["Fe", "8b", 0.375, 0.375, 0.375], ["O", "16d", 0.5, 0.5, 0.5]], "relaxed_in": "r²SCAN+U (U = 2.5 eV on Fe)", "starting_structure": "a calculated one from the Materials Project"}, "values": {"anisotropy_constant_MJ_per_m3": null, "orbital_moments_μB": {"spins along a": {"Fe": 0.011}}}, "ground_state": {"method": "r²SCAN+U", "program": "dft", "energy_above_hull_meV_per_atom": 23, "magnetic_order": "antiferromagnetic"}, "notes_on_the_results": {"notes": ["In the calculated order, spins are opposed in all of the Fe–Fe pairs at 3.70 Å. The real crystal's pattern can be another.", "The remaining notes are on the crystal's structure and ground state.", "The crystal lies 23 meV per atom above another structure of this formula, one from the Materials Project in space group Pbca."]}, "run_times": {"this_property": ["r²SCAN single point with force-theorem magnetic anisotropy (8 atoms, 4×4×4 k-mesh, spin-polarised): 22 s on 4 vCPUs (AMD EPYC)."]}}